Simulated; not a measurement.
{"material": "amorphous SiO₂/largely crystalline HfO₂ with an oxide layer of 50% Ce and 50% Y", "family": "dipole layers between amorphous silica and largely crystalline hafnia", "design": {"dopant": "Y", "codopant": "Ce", "share": 50}, "added_cations_1e14_per_cm2": {"Ce": 3.63, "Y": 3.63}, "method": "Learned potentials made this structure. NEP89 quenched the two films, and PET-MAD relaxed them, and then, with every mass set to 25 u, melted the middle of the stack at 5000 K, held it at 3200 K for 4.5 ps, cooled it to 1400 K in 9 ps and then to 100 K, and relaxed it. r²SCAN at 500 eV (PAW, Γ point, dipole correction) then relaxed it for up to 12 steps, towards 0.12 eV/Å. Atoms tagged 0 stayed where the potentials put them, and those tagged 2 moved as one body. The undoped stacks' and crystalline oxides' values were calculated beforehand in the DFT code, with the same PAW files. A threshold shift is the vacuum step of a blank, which is the same stack with a layer of HfO₂, less this stack's.", "check_against_measurements": "This method missed its check: for six elements, differences between mean shifts were 0.32 V off, where 0.25 was allowed and predicting no change gives 0.44. That supports a large change's direction, and not its size. The other quantities are unchecked. No measured shift was compared for Ce. Measured with Y alone, in other stacks: −0.14 V for 0.1 nm of its oxide, and −0.22 V for 0.7 nm (Zheng et al., IEEE Transactions on Electron Devices, 2022).", "limits": "There is no silicon channel, gate metal or fixed charge, and the layer was put at the interface by hand. The potentials have no explicit long-range electrostatics. PET-MAD's energies favour large dipoles more than r²SCAN's do, so it probably exaggerates differences between layers. The slab's free faces can set its gap. The melt's height is fixed by an assumed volume for each oxide, which the added thickness mostly repeats.", "note": "This is one small glass. Its step scatters from glass to glass by 0.6 to 1.2 V, depending on the layer, so only the mean of many is a prediction. A state's shares are as the DFT code divides it among the atoms, and another division would give other shares.", "zero_of_the_shifts": "The blank only adds HfO₂ to HfO₂, which should shift nothing, yet its vacuum step lies 0.26 ± 0.05 V from that of the stack with no layer, for an unknown cause. So the zero of these shifts is unsure by about that much, and those from the blank were mostly more negative than the measured ones.", "threshold_shift_of_all_cells_V": {"mean": -0.413, "standard_error": 0.062, "cells": 125, "mean_from_the_stack_with_no_layer": -0.145}, "r2SCAN": {"vacuum_step_hafnia_less_silica_eV": -1.895, "slab_gap_eV": 1.638, "highest_filled_state_shares": {"Si": 0.0, "O": 0.75, "Hf": 0.01, "Ce": 0.24, "Y": 0.01}, "lowest_empty_state_shares": {"Si": 0.0, "O": 0.04, "Hf": 0.0, "Ce": 0.95, "Y": 0.0}, "threshold_shift_V": 0.422, "largest_force_left_eV_per_angstrom": 0.303, "dopants": {"Ce": {"effective_coordination_number": 3.59, "oxygen_bond_angstrom": 2.113, "share_of_its_oxygens_on_Si": 0.36, "share_of_its_oxygens_on_Hf": 0.29}, "Y": {"effective_coordination_number": 4.8, "oxygen_bond_angstrom": 2.241, "share_of_its_oxygens_on_Si": 0.41, "share_of_its_oxygens_on_Hf": 0.35}}, "Si_O_Si_bridges": 42, "oxygens_on_one_Si": 12, "O_O_bonds": 0}, "structure_from_the_learned_potentials": {"cell_angstrom": [10.5, 10.5, 29.0], "elements": "Si Si O O O O O Si O O Si O O O Si O O O Si O O Si Si O O O O Si O O O O Si O Si O Si O Si O O O O O Si O Si Si Si O O Si Si O O O O O O Si O O O O O Si O Si Si O Si O O O O Hf O Hf Hf Hf O O O O O O Hf Hf Hf O O O Hf Hf Hf O O O O O Hf O O O O Hf Hf O O Hf O Hf O O O Hf Hf O O O Hf Hf O O Hf O Hf Hf O Hf O Hf O O O O O O O O O O O O O Ce Y Ce O O O Y O O Y O O Ce O O O O O Y O Ce", "tags": "0001110101000000110010010001101100011110110111111000000001011011000101102221221221121121121221121121222211112222121212121211112221221111111122221111111111111111111111", "positions_angstrom": [[7.484, 8.54, 6.055], [7.099, 0.85, 6.044], [1.597, 6.34, 5.713], [8.691, 0.358, 11.537], [5.135, 3.249, 11.556], [6.388, 1.175, 11.958], [4.735, 9.194, 8.722], [2.745, 9.965, 11.573], [6.748, 2.186, 5.178], [9.742, 7.246, 13.688], [2.865, 2.581, 6.18], [6.34, 3.605, 7.288], [8.898, 7.745, 6.102], [1.711, 3.65, 5.744], [1.023, 4.974, 6.355], [5.766, 0.5, 6.944], [2.448, 2.519, 10.41], [4.57, 2.564, 14.317], [5.43, 6.338, 5.819], [4.28, 2.982, 5.54], [3.962, 4.378, 9.533], [6.027, 9.98, 8.194], [9.657, 0.68, 7.874], [8.23, 2.73, 10.639], [5.428, 6.012, 7.434], [2.886, 7.628, 7.67], [1.308, 4.886, 7.957], [3.044, 3.01, 14.531], [1.227, 6.277, 10.239], [9.919, 5.189, 6.163], [6.861, 0.002, 9.508], [7.991, 2.414, 13.422], [6.574, 5.019, 8.071], [10.076, 2.051, 8.668], [5.82, 3.424, 5.747], [2.176, 2.738, 13.107], [7.941, 1.768, 11.935], [2.294, 2.129, 15.746], [1.581, 2.129, 11.73], [6.456, 7.503, 5.389], [4.783, 1.791, 9.556], [9.825, 4.56, 9.546], [7.07, 8.876, 7.603], [8.643, 9.908, 14.814], [5.188, 4.594, 10.626], [6.488, 4.802, 9.664], [10.0, 10.27, 15.57], [5.064, 1.64, 11.162], [8.252, 9.898, 10.211], [3.097, 2.569, 7.78], [2.08, 8.963, 5.584], [1.762, 10.338, 6.414], [2.645, 7.499, 6.065], [8.332, 1.097, 7.064], [2.472, 10.2, 7.858], [7.482, 9.965, 5.244], [10.321, 6.966, 8.114], [2.679, 8.99, 10.162], [4.007, 6.961, 5.376], [0.396, 5.694, 9.033], [2.702, 8.726, 12.602], [2.395, 1.121, 5.66], [9.384, 10.072, 9.027], [4.885, 5.886, 11.503], [0.201, 0.15, 6.744], [9.241, 6.435, 6.992], [7.943, 5.784, 7.684], [9.716, 2.998, 9.985], [3.154, 8.936, 8.592], [8.102, 8.48, 10.892], [3.53, 2.828, 9.272], [5.884, 4.93, 5.091], [5.517, 4.09, 21.892], [5.519, 7.59, 21.886], [8.045, 0.596, 22.086], [0.769, 8.8, 18.49], [8.042, 7.595, 22.083], [4.26, 0.59, 23.47], [3.207, 0.457, 19.715], [9.51, 4.092, 23.482], [2.79, 7.587, 22.077], [0.098, 9.102, 16.653], [2.219, 5.811, 20.36], [0.27, 0.603, 21.888], [0.835, 6.29, 16.16], [7.265, 9.413, 20.317], [4.262, 4.088, 23.475], [6.411, 2.338, 18.204], [6.244, 5.674, 18.114], [5.55, 2.342, 23.849], [4.908, 6.143, 16.724], [0.266, 4.09, 21.898], [9.511, 7.593, 23.47], [8.852, 3.915, 19.931], [8.702, 0.628, 19.975], [3.111, 2.336, 23.904], [7.762, 5.762, 16.567], [7.37, 2.33, 20.281], [0.302, 9.345, 23.832], [4.453, 9.203, 19.626], [1.679, 9.341, 22.365], [0.268, 7.589, 21.888], [2.794, 0.593, 22.079], [3.112, 9.338, 23.89], [6.732, 6.885, 14.057], [3.376, 7.492, 19.963], [3.379, 4.26, 19.644], [2.998, 7.745, 15.456], [8.361, 5.848, 23.903], [9.514, 0.594, 23.473], [5.521, 0.6, 21.89], [1.675, 2.34, 22.378], [0.821, 10.101, 14.551], [5.55, 9.341, 23.837], [2.627, 2.378, 20.138], [6.927, 5.843, 22.375], [6.036, 9.607, 18.448], [8.042, 4.093, 22.095], [4.886, 0.987, 18.652], [3.112, 5.843, 23.901], [9.707, 5.692, 17.12], [6.929, 9.345, 22.374], [7.631, 3.999, 18.351], [2.438, 4.412, 17.938], [8.407, 7.725, 19.855], [9.863, 7.228, 18.57], [4.259, 7.588, 23.465], [1.674, 5.837, 22.377], [8.363, 9.344, 23.901], [2.847, 5.875, 16.522], [0.301, 5.845, 23.849], [6.926, 2.344, 22.38], [1.98, 9.26, 20.284], [7.793, 5.806, 20.236], [6.914, 7.665, 18.489], [1.96, 6.156, 13.022], [5.097, 3.826, 18.577], [10.09, 1.122, 16.423], [7.535, 0.536, 18.33], [3.982, 10.456, 14.608], [8.363, 2.343, 23.909], [5.55, 5.842, 23.842], [0.302, 2.34, 23.852], [2.791, 4.089, 22.092], [10.243, 4.57, 18.686], [5.318, 7.934, 14.939], [7.871, 3.872, 15.156], [2.609, 10.385, 15.898], [1.503, 0.49, 11.717], [4.693, 6.08, 19.52], [1.958, 0.203, 18.18], [6.008, 0.954, 14.494], [4.043, 0.452, 11.628], [2.945, 4.55, 15.078], [8.047, 8.494, 13.086], [9.754, 9.451, 19.704], [0.128, 2.708, 11.316], [2.891, 6.726, 11.413], [6.709, 2.39, 16.234], [9.771, 3.933, 16.091], [5.504, 9.492, 16.592], [6.181, 9.415, 13.721], [2.374, 7.555, 18.235], [0.613, 2.693, 17.388], [9.862, 2.134, 19.433], [1.037, 7.683, 14.286]]}, "structure_after_r2SCAN": {"cell_angstrom": [10.5, 10.5, 29.0], "elements": "Si Si O O O O O Si O O Si O O O Si O O O Si O O Si Si O O O O Si O O O O Si O Si O Si O Si O O O O O Si O Si Si Si O O Si Si O O O O O O Si O O O O O Si O Si Si O Si O O O O Hf O Hf Hf Hf O O O O O O Hf Hf Hf O O O Hf Hf Hf O O O O O Hf O O O O Hf Hf O O Hf O Hf O O O Hf Hf O O O Hf Hf O O Hf O Hf Hf O Hf O Hf O O O O O O O O O O O O O Ce Y Ce O O O Y O O Y O O Ce O O O O O Y O Ce", "tags": "0001110101000000110010010001101100011110110111111000000001011011000101102221221221121121121221121121222211112222121212121211112221221111111122221111111111111111111111", "positions_angstrom": [[7.484, 8.54, 6.055], [7.099, 0.85, 6.044], [1.597, 6.34, 5.713], [8.736, 0.208, 11.4], [5.194, 3.17, 11.593], [6.404, 1.009, 11.868], [4.735, 9.194, 8.722], [2.732, 9.849, 11.555], [6.748, 2.186, 5.178], [9.725, 6.721, 13.431], [2.865, 2.581, 6.18], [6.34, 3.605, 7.288], [8.898, 7.745, 6.102], [1.711, 3.65, 5.744], [1.023, 4.974, 6.355], [5.766, 0.5, 6.944], [2.378, 2.421, 10.331], [4.546, 1.941, 14.029], [5.43, 6.338, 5.819], [4.28, 2.982, 5.54], [3.962, 4.325, 9.633], [6.027, 9.98, 8.194], [9.657, 0.68, 7.874], [8.198, 2.643, 10.576], [5.428, 6.012, 7.434], [2.886, 7.628, 7.67], [1.308, 4.886, 7.957], [3.112, 2.578, 14.35], [1.227, 6.282, 10.234], [9.919, 5.189, 6.163], [6.891, -0.032, 9.482], [8.11, 2.109, 13.3], [6.574, 5.019, 8.071], [10.076, 2.051, 8.668], [5.82, 3.424, 5.747], [2.14, 2.494, 13.005], [7.968, 1.578, 11.8], [2.322, 1.682, 15.523], [1.519, 1.972, 11.625], [6.456, 7.503, 5.389], [4.763, 1.744, 9.593], [9.826, 4.547, 9.573], [7.07, 8.876, 7.603], [8.504, 9.499, 14.624], [5.26, 4.507, 10.662], [6.509, 4.738, 9.65], [9.922, 9.649, 15.329], [5.047, 1.564, 11.204], [8.274, 9.766, 10.105], [3.097, 2.569, 7.78], [2.08, 8.963, 5.584], [1.762, 10.338, 6.414], [2.645, 7.499, 6.065], [8.332, 1.097, 7.064], [2.472, 10.2, 7.858], [7.482, 9.965, 5.244], [10.321, 6.966, 8.114], [2.666, 8.932, 10.135], [4.007, 6.961, 5.376], [0.386, 5.689, 9.037], [2.772, 8.609, 12.58], [2.395, 1.121, 5.66], [9.411, 10.002, 8.948], [5.03, 5.832, 11.516], [0.201, 0.15, 6.744], [9.241, 6.435, 6.992], [7.943, 5.784, 7.684], [9.689, 2.977, 9.971], [3.154, 8.936, 8.592], [8.111, 8.314, 10.7], [3.523, 2.78, 9.28], [5.884, 4.93, 5.091], [5.572, 3.376, 21.636], [5.575, 6.877, 21.63], [8.1, -0.117, 21.83], [0.816, 8.143, 18.178], [8.097, 6.881, 21.827], [4.316, -0.123, 23.214], [3.271, -0.278, 19.383], [9.566, 3.379, 23.226], [2.846, 6.874, 21.821], [-0.015, 8.434, 16.378], [2.254, 5.102, 20.118], [0.325, -0.11, 21.632], [0.864, 5.643, 15.916], [7.362, 8.725, 20.077], [4.317, 3.375, 23.219], [6.441, 1.637, 17.956], [6.277, 5.014, 17.894], [5.606, 1.629, 23.593], [4.956, 5.552, 16.544], [0.322, 3.377, 21.642], [9.566, 6.88, 23.214], [8.878, 3.222, 19.672], [8.765, -0.057, 19.713], [3.166, 1.623, 23.648], [7.828, 5.171, 16.403], [7.422, 1.622, 20.038], [0.358, 8.632, 23.576], [4.499, 8.467, 19.333], [1.734, 8.628, 22.109], [0.324, 6.876, 21.632], [2.85, -0.12, 21.823], [3.167, 8.625, 23.634], [6.819, 6.414, 13.913], [3.404, 6.787, 19.724], [3.417, 3.56, 19.377], [2.943, 7.219, 15.309], [8.416, 5.135, 23.647], [9.569, -0.119, 23.217], [5.577, -0.113, 21.634], [1.73, 1.627, 22.122], [0.641, 9.4, 14.214], [5.605, 8.628, 23.581], [2.688, 1.649, 19.833], [6.982, 5.129, 22.119], [6.151, 8.888, 18.21], [8.097, 3.38, 21.839], [4.954, 0.24, 18.353], [3.167, 5.13, 23.645], [9.767, 5.073, 16.919], [6.984, 8.632, 22.118], [7.667, 3.297, 18.092], [2.474, 3.775, 17.69], [8.506, 7.025, 19.644], [9.965, 6.549, 18.368], [4.315, 6.874, 23.209], [1.73, 5.124, 22.121], [8.419, 8.63, 23.645], [2.902, 5.369, 16.375], [0.356, 5.132, 23.593], [6.982, 1.631, 22.124], [2.022, 8.562, 20.012], [7.89, 5.094, 20.02], [6.987, 6.929, 18.364], [2.308, 5.84, 12.766], [5.132, 3.124, 18.338], [10.346, 0.453, 16.158], [7.618, -0.14, 18.075], [4.231, 9.84, 14.932], [8.418, 1.63, 23.653], [5.606, 5.128, 23.586], [0.358, 1.627, 23.596], [2.846, 3.376, 21.836], [10.279, 3.918, 18.476], [5.266, 7.4, 14.643], [7.868, 3.325, 15.053], [2.414, 9.963, 15.479], [1.451, 0.334, 11.62], [4.722, 5.37, 19.314], [2.075, -0.578, 17.82], [6.082, 0.373, 14.242], [4.006, 0.37, 11.632], [3.126, 4.098, 14.894], [8.02, 8.002, 12.868], [9.836, 8.785, 19.418], [0.081, 2.618, 11.295], [3.06, 6.673, 11.19], [6.714, 1.736, 16.006], [9.808, 3.305, 15.92], [5.94, 8.568, 16.364], [6.093, 8.901, 13.33], [2.388, 6.828, 18.006], [0.675, 2.144, 17.197], [9.918, 1.452, 19.167], [1.019, 7.038, 14.087]]}, "run_times": ["melt and quench of 2 cells with the learned potential PET-MAD, 64 runs (166 atoms): 2,122 to 6,489 s each on 4 vCPUs (AMD EPYC, Intel Xeon).", "r²SCAN relaxation, 128 runs (166 atoms): 437 to 18,633 s each on 16 vCPUs (AMD EPYC, Intel Xeon).", "HSE06 single point, 4 runs (166 atoms): 492 to 839 s each on 16 vCPUs (AMD EPYC)."]}